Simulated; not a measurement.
{"material": "VPt₂ on 4H-SiC(000-1)", "family": "contacts to silicon carbide", "design": {"semiconductor": "4H-SiC", "face": "(000-1)", "contact": "VPt2"}, "name": "VPt₂ on 4H-SiC(000-1)", "semiconductor": "4H-SiC", "semiconductor_face": "(000-1)", "contact": "VPt2", "contact_structure": "relaxed from COD 1538092", "contact_space_group": "Immm", "spin": "none, so any magnetic order is left out", "terminating_element": null, "segregated_element": null, "method": "Periodic cells of alternating semiconductor and contact, each with two interfaces and its own orientation of the contact, which takes the strain. The learned potential PET-MAD chose each cell's endings and arrangement. Our DFT code then relaxed all but the semiconductor's middle in r²SCAN (PAW, 480 eV). A barrier joins r²SCAN's Fermi level to the bulk's HSE06 band edges through the electrostatic potential in that middle, with spin–orbit coupling in the valence edge. It is the named face's, and the interface energy is the mean of that face's and the opposite one's. The interface energy is against the bulk semiconductor and the strained contact, whose strain energy is the learned potential's, at the chemical potentials given, which are in the middle of any range that is left free, and against the pure element for any added atoms. That with no reservoir has each cell at the potentials that favour it least, of those that the two crystals allow. A relaxation has settled once its forces are under 0.12 eV/Å and the next step promises under 0.03 eV, or once they are under 0.35 eV/Å and two steps have gained under 0.03 eV.", "check_against_measurements": {"summary": "This method failed its comparison with measurements on such contacts. Against 8 published barriers of cleanly laid or reacted contacts on bare 6H-SiC, it was 0.39 eV off (root mean square), and 0.18 eV too high on average. Seven more, on oxygen-covered 3C-SiC, were 0.71 eV too low. Over all 15, the difference between two contacts was 0.51 eV off, which is worse than the 0.41 eV of predicting none, and had the right sign in only 12 of 23 pairs that differ by 0.2 eV or more. Most compounds, and interface energies, are unchecked. The calculated gaps are 0.11 to 0.14 eV under the measured ones in Hara's thesis (Kyoto University). So these values are this method's, and aren't known to be a real contact's.", "properties": {}}, "notes": ["on this polar face the barrier is rough, as the potential's slope in the semiconductor's middle is followed in a straight line to the face", "every interface is clean and at 0 K; the search lets the outer 3 to 4 Å of each crystal mix, which for a reactive metal can take up most or all of the contact, as that may be only 11 Å thick", "the search is short and can miss the lowest arrangement, and the barriers have no image lowering or band bending", "the k-mesh is shifted to leave out the zone's centre, so states at a band's very edge aren't sampled; a negative barrier means that the Fermi level lies in the band, and its size is rough", "VASP supplied the band edges' small steps from the k-mesh to the true extrema, and the spin–orbit shift", "the search could add or remove outer atoms, so the element that meets the contact needn't be the one that usually ends this face"], "caution": "Some of these results are doubtful; see the notes after them.", "electron_barrier_eV": 0.93, "hole_barrier_eV": 2.2, "hse06_band_gap_eV": 3.14, "interface_energy_J_per_m2": 1.04, "interface_energy_with_no_reservoir_J_per_m2": 1.85, "values_are": "means over the cells", "cells_without_a_result": 0, "barrier_standard_error_eV": 0.14, "barrier_standard_error_is": "from the 0.27 eV by which such a contact's cells usually scatter", "chemical_potentials_against_the_elements_eV": {"Si": -0.36, "C": -0.36, "V": -0.9, "Pt": -0.45}, "cells": [{"contact_face": "(013)", "contact_strains_percent": [-0.2, -0.3], "area_angstrom2": 57.4, "formula": "C63Pt35Si72V14", "electron_barrier_eV": 0.87, "hole_barrier_eV": 2.27, "interface_energy_J_per_m2": 1.03, "rough_electron_barrier_at_the_opposite_face_eV": 1.81, "k_mesh": [4, 4, 1], "largest_force_eV_per_angstrom": 0.334, "relaxation_settled": true, "thickest_mixed_layer_angstrom": 2.5, "contact_atoms": 49, "contact_atoms_over_3.6_angstrom_from_the_semiconductors": 23, "structure_from_the_learned_potential": {"lattice_angstrom": [[6.152, 5.327, 0.0], [-7.689, 2.664, 0.0], [1.509, 0.943, 37.894]], "species": ["V", "Pt", "V", "Pt", "V", "Pt", "Pt", "Pt", "Pt", "Si", "V", "V", "Pt", "Pt", "Pt", "Pt", "Pt", "Pt", "Si", "Si", "Si", "Si", "Si", "Si", "Si", "C", "C", "C", "C", "C", "C", "C", "Si", "Si", "Si", "Si", "Si", "Si", "Si", "C", "C", "C", "C", "C", "C", "C", "Si", "Si", "Si", "Si", "Si", "Si", "Si", "C", "C", "C", "C", "C", "C", "C", "Si", "Si", "Si", "Si", "Si", "Si", "Si", "C", "C", "C", "C", "C", "C", "C", "Si", "Si", "Si", "Si", "Si", "Si", "Si", "C", "C", "C", "C", "C", "C", "C", "Si", "Si", "Si", "Si", "Si", "Si", "Si", "C", "C", "C", "C", "C", "C", "C", "Si", "Si", "Si", "Si", "Si", "Si", "Si", "C", "C", "C", "C", "C", "C", "C", "Si", "Si", "Si", "Si", "Si", "Si", "Si", "C", "C", "C", "C", "C", "C", "C", "Si", "Si", "Si", "Si", "Si", "Si", "Si", "C", "C", "C", "C", "C", "C", "C", "Si", "Si", "Si", "Si", "Si", "Si", "Si", "Pt", "Pt", "Pt", "Pt", "Pt", "Pt", "Pt", "Pt", "Pt", "V", "Pt", "V", "Pt", "V", "Si", "Pt", "Pt", "Pt", "V", "V", "V", "Pt", "Pt", "Pt", "Pt", "Pt", "Pt", "V", "V", "V", "Pt", "Pt", "Pt"], "cartesian_positions_angstrom": [[-0.936, 0.818, -15.187], [3.27, 4.284, -15.16], [-5.945, 2.473, -15.088], [-1.816, 6.156, -15.095], [-3.401, 1.624, -15.079], [0.741, 5.183, -15.089], [-3.983, 4.203, -15.06], [-1.395, 3.406, -15.05], [1.123, 2.401, -14.953], [4.746, 4.563, -13.09], [2.549, 2.688, -12.931], [0.23, 3.593, -12.799], [-4.52, 2.831, -12.735], [0.418, 0.767, -12.73], [-1.913, 2.153, -12.718], [2.48, 5.243, -12.664], [-2.629, 4.896, -12.649], [-0.178, 6.099, -12.649], [1.557, 2.645, -10.489], [-1.597, 2.628, -10.439], [-0.001, 5.424, -10.418], [0.021, 0.039, -10.408], [-4.608, 2.67, -10.391], [-3.026, 5.291, -10.384], [3.036, 5.323, -10.392], [-0.012, 3.573, -9.913], [3.096, 3.529, -9.794], [-1.553, 0.866, -9.766], [-6.144, 3.566, -9.741], [-1.544, 6.254, -9.738], [1.536, 6.236, -9.709], [-3.072, 3.538, -9.707], [0.001, 3.559, -7.939], [3.079, 3.541, -7.891], [-1.544, 0.883, -7.876], [-1.538, 6.232, -7.86], [-6.148, 3.559, -7.861], [1.538, 6.224, -7.847], [-3.073, 3.546, -7.846], [1.534, 4.432, -7.274], [-0.006, 1.79, -7.274], [-1.525, 4.443, -7.265], [4.606, 4.44, -7.244], [-4.611, 4.442, -7.238], [-0.002, 7.113, -7.232], [-3.072, 1.772, -7.229], [-0.002, 1.784, -5.366], [1.535, 4.436, -5.366], [-4.613, 4.444, -5.349], [4.61, 4.441, -5.352], [-3.073, 1.775, -5.345], [-1.53, 4.441, -5.362], [-0.002, 7.108, -5.346], [-6.154, 3.558, -4.721], [3.072, 3.555, -4.72], [-3.072, 3.555, -4.721], [-1.54, 6.216, -4.721], [-1.534, 0.89, -4.72], [0.001, 3.553, -4.722], [1.537, 6.213, -4.721], [-6.152, 3.552, -2.832], [3.076, 3.552, -2.832], [-3.076, 3.552, -2.832], [-1.538, 6.215, -2.832], [-1.538, 0.888, -2.832], [0.0, 3.552, -2.832], [1.538, 6.215, -2.832], [-4.614, 2.664, -2.209], [-3.076, 5.327, -2.209], [-1.538, 2.664, -2.209], [0.0, 5.327, -2.209], [0.0, 0.0, -2.209], [1.538, 2.664, -2.209], [3.076, 5.327, -2.209], [-4.614, 2.664, -0.315], [-3.076, 5.327, -0.315], [-1.538, 2.664, -0.315], [0.0, 5.327, -0.315], [0.0, 0.0, -0.315], [1.538, 2.664, -0.315], [3.076, 5.327, -0.315], [-6.152, 3.552, 0.315], [3.076, 3.552, 0.315], [-3.076, 3.552, 0.315], [-1.538, 6.215, 0.315], [-1.538, 0.888, 0.315], [0.0, 3.552, 0.315], [1.538, 6.215, 0.315], [-6.152, 3.552, 2.203], [3.076, 3.552, 2.203], [-3.076, 3.552, 2.203], [-1.538, 6.215, 2.203], [-1.538, 0.888, 2.203], [0.0, 3.552, 2.203], [1.538, 6.215, 2.203], [0.0, 1.776, 2.826], [1.538, 4.44, 2.826], [-4.614, 4.44, 2.826], [4.614, 4.44, 2.826], [-3.076, 1.776, 2.826], [-1.538, 4.44, 2.826], [0.0, 7.103, 2.826], [0.0, 1.776, 4.722], [1.535, 4.441, 4.719], [-4.614, 4.44, 4.719], [4.615, 4.439, 4.719], [-3.077, 1.772, 4.719], [-1.539, 4.437, 4.718], [0.002, 7.104, 4.718], [-6.15, 3.551, 5.357], [3.073, 3.554, 5.351], [-3.079, 3.546, 5.351], [-1.533, 6.213, 5.349], [-1.538, 0.886, 5.356], [-0.002, 3.552, 5.358], [1.536, 6.215, 5.361], [-1.528, 6.211, 7.228], [-3.083, 3.541, 7.231], [3.072, 3.557, 7.231], [0.0, 3.551, 7.242], [-1.539, 0.886, 7.24], [-6.151, 3.547, 7.241], [1.536, 6.213, 7.248], [-3.073, 5.324, 7.825], [-1.538, 7.982, 7.864], [-1.541, 2.665, 7.867], [1.538, 2.661, 7.867], [3.073, 5.332, 7.882], [0.004, 5.324, 7.893], [-4.62, 2.655, 7.892], [-3.071, 5.32, 9.685], [-1.535, 7.978, 9.748], [-1.544, 2.668, 9.753], [1.542, 2.665, 9.752], [3.081, 5.332, 9.779], [-4.624, 2.656, 9.795], [0.004, 5.321, 9.797], [3.099, 3.546, 10.348], [-3.088, 3.563, 10.374], [-1.524, 0.89, 10.377], [-1.549, 6.197, 10.389], [-6.165, 3.556, 10.398], [-0.003, 3.541, 10.408], [1.541, 6.202, 10.471], [3.422, 3.478, 12.191], [-1.248, 1.016, 12.228], [-3.209, 3.858, 12.234], [-1.809, 5.99, 12.26], [-6.4, 3.708, 12.266], [-0.029, 3.307, 12.28], [1.563, 6.171, 12.378], [3.359, 5.342, 13.626], [-4.768, 2.768, 13.648], [-1.843, 2.749, 13.699], [1.799, 2.862, 13.673], [-0.119, 5.179, 13.712], [-1.482, 7.702, 13.832], [-2.214, 5.748, 15.627], [0.674, 1.817, 15.985], [2.793, 3.846, 15.951], [2.258, 6.451, 16.032], [-4.368, 3.766, 16.164], [4.714, 5.585, 16.124], [-1.758, 3.058, 16.341], [-0.126, 7.172, 16.106], [0.358, 4.419, 16.107], [-2.392, 1.258, 18.273], [-4.946, 2.122, 18.292], [0.186, 0.305, 18.224], [2.193, 2.112, 18.308], [-0.248, 2.875, 18.41], [-3.016, 3.886, 18.445], [-0.891, 5.495, 18.124], [4.275, 3.818, 18.257], [1.689, 4.733, 18.287], [-1.36, 4.173, 20.472], [3.76, 2.417, 20.54], [1.202, 3.299, 20.536], [3.242, 5.012, 20.509], [0.663, 5.903, 20.51], [5.838, 4.102, 20.5], [1.69, 0.55, 20.594], [-0.877, 1.425, 20.574], [-3.435, 2.328, 20.627]]}, "structure_relaxed_in_r2scan": {"lattice_angstrom": [[6.152, 5.327, 0.0], [-7.689, 2.664, 0.0], [1.469, 0.958, 37.828]], "species": ["V", "Pt", "V", "Pt", "V", "Pt", "Pt", "Pt", "Pt", "Si", "V", "V", "Pt", "Pt", "Pt", "Pt", "Pt", "Pt", "Si", "Si", "Si", "Si", "Si", "Si", "Si", "C", "C", "C", "C", "C", "C", "C", "Si", "Si", "Si", "Si", "Si", "Si", "Si", "C", "C", "C", "C", "C", "C", "C", "Si", "Si", "Si", "Si", "Si", "Si", "Si", "C", "C", "C", "C", "C", "C", "C", "Si", "Si", "Si", "Si", "Si", "Si", "Si", "C", "C", "C", "C", "C", "C", "C", "Si", "Si", "Si", "Si", "Si", "Si", "Si", "C", "C", "C", "C", "C", "C", "C", "Si", "Si", "Si", "Si", "Si", "Si", "Si", "C", "C", "C", "C", "C", "C", "C", "Si", "Si", "Si", "Si", "Si", "Si", "Si", "C", "C", "C", "C", "C", "C", "C", "Si", "Si", "Si", "Si", "Si", "Si", "Si", "C", "C", "C", "C", "C", "C", "C", "Si", "Si", "Si", "Si", "Si", "Si", "Si", "C", "C", "C", "C", "C", "C", "C", "Si", "Si", "Si", "Si", "Si", "Si", "Si", "Pt", "Pt", "Pt", "Pt", "Pt", "Pt", "Pt", "Pt", "Pt", "V", "Pt", "V", "Pt", "V", "Si", "Pt", "Pt", "Pt", "V", "V", "V", "Pt", "Pt", "Pt", "Pt", "Pt", "Pt", "V", "V", "V", "Pt", "Pt", "Pt"], "cartesian_positions_angstrom": [[-0.928, 0.845, -15.178], [3.297, 4.301, -15.147], [-5.924, 2.508, -15.05], [-1.785, 6.175, -15.09], [-3.39, 1.635, -15.069], [0.759, 5.17, -15.095], [-3.98, 4.226, -15.035], [-1.378, 3.442, -15.025], [1.118, 2.399, -14.859], [4.73, 4.555, -13.079], [2.607, 2.706, -12.899], [0.217, 3.61, -12.75], [-4.515, 2.861, -12.736], [0.382, 0.705, -12.726], [-1.905, 2.173, -12.733], [2.511, 5.265, -12.658], [-2.585, 4.905, -12.68], [-0.107, 6.105, -12.672], [1.548, 2.635, -10.478], [-1.598, 2.623, -10.436], [-0.0, 5.418, -10.422], [0.016, 0.038, -10.403], [-4.616, 2.669, -10.38], [-3.026, 5.282, -10.39], [3.037, 5.321, -10.378], [-0.017, 3.568, -9.906], [3.095, 3.525, -9.798], [-1.552, 0.865, -9.754], [-6.148, 3.563, -9.729], [-1.545, 6.251, -9.745], [1.534, 6.232, -9.705], [-3.077, 3.535, -9.706], [-0.004, 3.556, -7.932], [3.08, 3.533, -7.89], [-1.548, 0.879, -7.872], [-1.541, 6.231, -7.867], [-6.151, 3.556, -7.858], [1.534, 6.223, -7.846], [-3.076, 3.542, -7.848], [1.534, 4.427, -7.271], [-0.008, 1.787, -7.265], [-1.529, 4.443, -7.26], [4.605, 4.435, -7.238], [-4.613, 4.438, -7.23], [-0.006, 7.109, -7.225], [-3.074, 1.77, -7.222], [-0.004, 1.782, -5.362], [1.534, 4.432, -5.364], [-4.614, 4.44, -5.347], [4.608, 4.438, -5.351], [-3.075, 1.773, -5.344], [-1.531, 4.439, -5.36], [-0.004, 7.106, -5.345], [-6.156, 3.555, -4.716], [3.072, 3.552, -4.716], [-3.073, 3.552, -4.717], [-1.542, 6.214, -4.716], [-1.536, 0.887, -4.716], [-0.0, 3.551, -4.719], [1.535, 6.21, -4.718], [-6.152, 3.552, -2.832], [3.076, 3.552, -2.832], [-3.076, 3.552, -2.832], [-1.538, 6.215, -2.832], [-1.538, 0.888, -2.832], [0.0, 3.552, -2.832], [1.538, 6.215, -2.832], [-4.614, 2.664, -2.209], [-3.076, 5.327, -2.209], [-1.538, 2.664, -2.209], [0.0, 5.327, -2.209], [0.0, 0.0, -2.209], [1.538, 2.664, -2.209], [3.076, 5.327, -2.209], [-4.614, 2.664, -0.315], [-3.076, 5.327, -0.315], [-1.538, 2.664, -0.315], [0.0, 5.327, -0.315], [0.0, 0.0, -0.315], [1.538, 2.664, -0.315], [3.076, 5.327, -0.315], [-6.152, 3.552, 0.315], [3.076, 3.552, 0.315], [-3.076, 3.552, 0.315], [-1.538, 6.215, 0.315], [-1.538, 0.888, 0.315], [0.0, 3.552, 0.315], [1.538, 6.215, 0.315], [-6.152, 3.552, 2.203], [3.076, 3.552, 2.203], [-3.076, 3.552, 2.203], [-1.538, 6.215, 2.203], [-1.538, 0.888, 2.203], [0.0, 3.552, 2.203], [1.538, 6.215, 2.203], [0.0, 1.776, 2.826], [1.538, 4.44, 2.826], [-4.614, 4.44, 2.826], [4.614, 4.44, 2.826], [-3.076, 1.776, 2.826], [-1.538, 4.44, 2.826], [0.0, 7.103, 2.826], [0.006, 1.772, 4.72], [1.541, 4.437, 4.717], [-4.609, 4.436, 4.718], [4.619, 4.437, 4.718], [-3.071, 1.77, 4.717], [-1.533, 4.435, 4.718], [0.007, 7.1, 4.716], [-6.145, 3.547, 5.357], [3.079, 3.549, 5.351], [-3.07, 3.543, 5.352], [-1.528, 6.212, 5.348], [-1.532, 0.884, 5.358], [0.006, 3.547, 5.358], [1.543, 6.212, 5.357], [-1.521, 6.208, 7.227], [-3.064, 3.538, 7.234], [3.083, 3.546, 7.232], [0.014, 3.544, 7.244], [-1.528, 0.883, 7.243], [-6.138, 3.543, 7.242], [1.548, 6.209, 7.242], [-3.062, 5.318, 7.83], [-1.525, 7.981, 7.867], [-1.523, 2.659, 7.88], [1.551, 2.653, 7.88], [3.086, 5.32, 7.872], [0.012, 5.321, 7.874], [-4.602, 2.654, 7.882], [-3.054, 5.313, 9.694], [-1.519, 7.97, 9.754], [-1.511, 2.667, 9.776], [1.567, 2.649, 9.776], [3.094, 5.308, 9.764], [-4.591, 2.651, 9.781], [0.014, 5.32, 9.769], [3.12, 3.528, 10.366], [-3.056, 3.556, 10.383], [-1.511, 0.881, 10.385], [-1.536, 6.196, 10.381], [-6.142, 3.528, 10.419], [0.039, 3.552, 10.417], [1.555, 6.196, 10.413], [3.389, 3.458, 12.233], [-1.493, 0.895, 12.238], [-3.074, 3.787, 12.263], [-1.817, 6.083, 12.256], [-6.133, 3.469, 12.299], [0.153, 3.608, 12.295], [1.529, 6.14, 12.292], [3.162, 5.306, 13.688], [-4.489, 2.628, 13.679], [-1.498, 2.738, 13.58], [1.761, 2.63, 13.622], [-0.143, 5.423, 13.801], [-1.577, 7.847, 13.761], [-2.269, 5.731, 15.638], [0.588, 1.877, 15.996], [2.744, 3.785, 15.924], [2.144, 6.404, 16.067], [-4.483, 3.747, 16.167], [4.703, 5.524, 16.144], [-1.932, 2.961, 16.195], [-0.217, 7.252, 16.104], [0.257, 4.414, 16.103], [-2.435, 1.277, 18.242], [-4.987, 2.169, 18.285], [0.143, 0.386, 18.223], [2.138, 2.162, 18.31], [-0.373, 2.965, 18.358], [-3.006, 3.915, 18.388], [-0.894, 5.593, 18.116], [4.249, 3.85, 18.218], [1.652, 4.765, 18.253], [-1.369, 4.264, 20.448], [3.736, 2.479, 20.496], [1.181, 3.358, 20.518], [3.228, 5.073, 20.44], [0.652, 5.965, 20.464], [5.801, 4.19, 20.457], [1.655, 0.608, 20.551], [-0.912, 1.502, 20.547], [-3.464, 2.392, 20.587]]}}, {"contact_face": "(110)", "contact_strains_percent": [0.6, -2.8], "area_angstrom2": 57.4, "formula": "C63Pt35Si72V16", "electron_barrier_eV": 0.83, "hole_barrier_eV": 2.31, "interface_energy_J_per_m2": 1.2, "rough_electron_barrier_at_the_opposite_face_eV": 1.9, "k_mesh": [4, 4, 1], "largest_force_eV_per_angstrom": 0.097, "relaxation_settled": true, "thickest_mixed_layer_angstrom": 1.1, "contact_atoms": 51, "contact_atoms_over_3.6_angstrom_from_the_semiconductors": 26, "structure_from_the_learned_potential": {"lattice_angstrom": [[6.152, 5.327, 0.0], [-7.689, 2.664, 0.0], [2.714, -2.627, 38.093]], "species": ["V", "V", "V", "Pt", "Pt", "Pt", "Pt", "Pt", "Pt", "Si", "V", "V", "V", "Pt", "Pt", "Pt", "Pt", "Pt", "Si", "Si", "Si", "Si", "Si", "Si", "Si", "C", "C", "C", "C", "C", "C", "C", "Si", "Si", "Si", "Si", "Si", "Si", "Si", "C", "C", "C", "C", "C", "C", "C", "Si", "Si", "Si", "Si", "Si", "Si", "Si", "C", "C", "C", "C", "C", "C", "C", "Si", "Si", "Si", "Si", "Si", "Si", "Si", "C", "C", "C", "C", "C", "C", "C", "Si", "Si", "Si", "Si", "Si", "Si", "Si", "C", "C", "C", "C", "C", "C", "C", "Si", "Si", "Si", "Si", "Si", "Si", "Si", "C", "C", "C", "C", "C", "C", "C", "Si", "Si", "Si", "Si", "Si", "Si", "Si", "C", "C", "C", "C", "C", "C", "C", "Si", "Si", "Si", "Si", "Si", "Si", "Si", "C", "C", "C", "C", "C", "C", "C", "Si", "Si", "Si", "Si", "Si", "Si", "Si", "C", "C", "C", "C", "C", "C", "C", "Si", "Si", "Si", "Si", "Si", "Si", "Si", "Pt", "Pt", "Pt", "Pt", "Pt", "Pt", "V", "Si", "Pt", "Pt", "Pt", "Pt", "V", "Pt", "Pt", "V", "V", "V", "V", "V", "Pt", "Pt", "Pt", "Pt", "Pt", "Pt", "V", "V", "V", "Pt", "Pt", "Pt", "Pt", "Pt", "Pt"], "cartesian_positions_angstrom": [[-0.596, 5.545, -15.251], [-5.168, 4.615, -15.078], [-2.137, 1.083, -15.069], [-2.645, 3.72, -15.104], [-4.681, 1.956, -15.074], [-3.138, 6.468, -15.034], [1.938, 4.616, -15.03], [-0.051, 2.859, -15.035], [-7.254, 2.864, -14.929], [-1.126, 3.908, -13.102], [-3.194, 2.162, -13.039], [1.646, 2.99, -12.961], [-1.652, 6.783, -12.884], [-3.413, 4.902, -12.74], [0.618, 5.498, -12.741], [3.438, 4.967, -12.686], [-5.57, 3.01, -12.639], [-0.618, 1.535, -12.517], [-3.126, 5.301, -10.459], [0.049, 5.339, -10.445], [-0.004, 0.114, -10.444], [-4.669, 2.682, -10.421], [1.552, 2.676, -10.42], [3.103, 5.303, -10.385], [-1.484, 2.591, -10.391], [-1.543, 6.24, -9.928], [-3.066, 3.515, -9.82], [-0.002, 3.574, -9.776], [1.558, 6.226, -9.764], [3.087, 3.542, -9.714], [-6.162, 3.583, -9.706], [-1.547, 0.87, -9.67], [-1.542, 6.232, -7.942], [-3.074, 3.541, -7.9], [0.002, 3.561, -7.883], [1.542, 6.22, -7.874], [3.077, 3.546, -7.852], [-6.157, 3.563, -7.845], [-1.538, 0.888, -7.821], [-1.544, 4.456, -7.29], [-0.01, 7.099, -7.267], [4.623, 4.432, -7.245], [1.536, 4.445, -7.246], [-4.604, 4.432, -7.244], [-3.08, 1.781, -7.234], [-0.003, 1.793, -7.229], [0.001, 1.785, -5.344], [1.537, 4.443, -5.354], [-4.608, 4.437, -5.353], [4.62, 4.435, -5.352], [-3.078, 1.78, -5.347], [-1.54, 4.448, -5.373], [-0.006, 7.102, -5.362], [-6.15, 3.552, -4.721], [3.076, 3.552, -4.72], [-3.07, 3.555, -4.72], [-1.537, 6.214, -4.72], [-1.537, 0.887, -4.718], [-0.004, 3.56, -4.721], [1.534, 6.219, -4.72], [-6.152, 3.552, -2.832], [3.076, 3.552, -2.832], [-3.076, 3.552, -2.832], [-1.538, 6.215, -2.832], [-1.538, 0.888, -2.832], [0.0, 3.552, -2.832], [1.538, 6.215, -2.832], [-4.614, 2.664, -2.209], [-3.076, 5.327, -2.209], [-1.538, 2.664, -2.209], [0.0, 5.327, -2.209], [0.0, 0.0, -2.209], [1.538, 2.664, -2.209], [3.076, 5.327, -2.209], [-4.614, 2.664, -0.315], [-3.076, 5.327, -0.315], [-1.538, 2.664, -0.315], [0.0, 5.327, -0.315], [0.0, 0.0, -0.315], [1.538, 2.664, -0.315], [3.076, 5.327, -0.315], [-6.152, 3.552, 0.315], [3.076, 3.552, 0.315], [-3.076, 3.552, 0.315], [-1.538, 6.215, 0.315], [-1.538, 0.888, 0.315], [0.0, 3.552, 0.315], [1.538, 6.215, 0.315], [-6.152, 3.552, 2.203], [3.076, 3.552, 2.203], [-3.076, 3.552, 2.203], [-1.538, 6.215, 2.203], [-1.538, 0.888, 2.203], [0.0, 3.552, 2.203], [1.538, 6.215, 2.203], [0.0, 1.776, 2.826], [1.538, 4.44, 2.826], [-4.614, 4.44, 2.826], [4.614, 4.44, 2.826], [-3.076, 1.776, 2.826], [-1.538, 4.44, 2.826], [0.0, 7.103, 2.826], [-0.001, 1.773, 4.717], [1.537, 4.437, 4.717], [-4.614, 4.439, 4.72], [4.612, 4.441, 4.717], [-3.073, 1.776, 4.717], [-1.539, 4.441, 4.717], [0.002, 7.103, 4.717], [-6.153, 3.549, 5.356], [3.075, 3.552, 5.356], [-3.074, 3.551, 5.357], [-1.541, 6.22, 5.351], [-1.538, 0.887, 5.361], [-0.004, 3.546, 5.351], [1.543, 6.213, 5.352], [-0.008, 3.539, 7.226], [-1.544, 6.225, 7.227], [1.55, 6.212, 7.228], [-6.154, 3.549, 7.236], [3.078, 3.551, 7.235], [-3.075, 3.547, 7.237], [-1.538, 0.886, 7.244], [-0.002, 5.324, 7.822], [1.537, 2.662, 7.864], [-3.074, 5.326, 7.867], [-4.615, 2.659, 7.866], [3.087, 5.322, 7.893], [-1.546, 2.654, 7.896], [-0.004, 0.008, 7.897], [-0.001, 5.322, 9.67], [1.542, 2.657, 9.739], [-3.078, 5.326, 9.744], [-4.612, 2.662, 9.743], [3.101, 5.316, 9.79], [-1.556, 2.646, 9.796], [-0.004, 0.022, 9.797], [1.531, 6.193, 10.337], [-0.008, 3.559, 10.346], [-1.52, 6.213, 10.354], [3.07, 3.537, 10.401], [-3.085, 3.56, 10.403], [-6.137, 3.55, 10.404], [-1.54, 0.887, 10.519], [1.398, 5.925, 12.157], [-1.251, 6.233, 12.185], [-0.068, 3.793, 12.182], [-3.336, 3.763, 12.266], [3.03, 3.224, 12.269], [-5.85, 3.67, 12.271], [-1.54, 0.908, 12.48], [-1.689, 2.954, 13.667], [2.943, 5.059, 13.674], [-7.395, 2.681, 13.682], [-4.44, 2.222, 13.787], [-2.774, 5.695, 13.844], [1.118, 2.708, 13.889], [0.004, 5.31, 14.081], [-4.583, 4.406, 14.751], [-0.414, 3.763, 16.108], [1.594, 5.566, 16.143], [4.186, 4.637, 16.194], [0.066, 1.077, 16.233], [-0.981, 6.44, 16.279], [-2.946, 4.611, 16.408], [-5.032, 2.854, 16.421], [-2.46, 1.927, 16.31], [2.063, 2.995, 16.537], [1.074, 4.104, 18.515], [-3.532, 3.198, 18.643], [5.738, 4.948, 18.458], [-0.998, 2.287, 18.475], [0.56, 6.696, 18.56], [3.64, 3.183, 18.58], [3.175, 5.868, 18.472], [-1.416, 4.974, 18.561], [1.614, 1.448, 18.567], [0.061, 5.281, 20.831], [-4.551, 4.372, 20.775], [-1.488, 0.83, 20.745], [-2.006, 3.461, 20.792], [-6.624, 2.573, 20.768], [2.586, 4.384, 20.777], [-4.0, 1.713, 20.79], [-2.464, 6.173, 20.785], [0.575, 2.643, 20.763]]}, "structure_relaxed_in_r2scan": {"lattice_angstrom": [[6.152, 5.327, 0.0], [-7.689, 2.664, 0.0], [2.729, -2.613, 38.061]], "species": ["V", "V", "V", "Pt", "Pt", "Pt", "Pt", "Pt", "Pt", "Si", "V", "V", "V", "Pt", "Pt", "Pt", "Pt", "Pt", "Si", "Si", "Si", "Si", "Si", "Si", "Si", "C", "C", "C", "C", "C", "C", "C", "Si", "Si", "Si", "Si", "Si", "Si", "Si", "C", "C", "C", "C", "C", "C", "C", "Si", "Si", "Si", "Si", "Si", "Si", "Si", "C", "C", "C", "C", "C", "C", "C", "Si", "Si", "Si", "Si", "Si", "Si", "Si", "C", "C", "C", "C", "C", "C", "C", "Si", "Si", "Si", "Si", "Si", "Si", "Si", "C", "C", "C", "C", "C", "C", "C", "Si", "Si", "Si", "Si", "Si", "Si", "Si", "C", "C", "C", "C", "C", "C", "C", "Si", "Si", "Si", "Si", "Si", "Si", "Si", "C", "C", "C", "C", "C", "C", "C", "Si", "Si", "Si", "Si", "Si", "Si", "Si", "C", "C", "C", "C", "C", "C", "C", "Si", "Si", "Si", "Si", "Si", "Si", "Si", "C", "C", "C", "C", "C", "C", "C", "Si", "Si", "Si", "Si", "Si", "Si", "Si", "Pt", "Pt", "Pt", "Pt", "Pt", "Pt", "V", "Si", "Pt", "Pt", "Pt", "Pt", "V", "Pt", "Pt", "V", "V", "V", "V", "V", "Pt", "Pt", "Pt", "Pt", "Pt", "Pt", "V", "V", "V", "Pt", "Pt", "Pt", "Pt", "Pt", "Pt"], "cartesian_positions_angstrom": [[-0.573, 5.529, -15.214], [-5.158, 4.573, -15.097], [-2.127, 1.068, -15.055], [-2.641, 3.708, -15.098], [-4.672, 1.949, -15.077], [-3.133, 6.466, -15.039], [1.95, 4.598, -15.034], [-0.039, 2.849, -15.04], [-7.253, 2.846, -14.902], [-1.131, 3.92, -13.098], [-3.189, 2.163, -13.04], [1.638, 2.997, -12.933], [-1.648, 6.777, -12.855], [-3.452, 4.923, -12.771], [0.656, 5.489, -12.752], [3.461, 4.968, -12.703], [-5.569, 3.01, -12.657], [-0.613, 1.556, -12.503], [-3.131, 5.308, -10.465], [0.047, 5.34, -10.443], [-0.009, 0.113, -10.437], [-4.683, 2.687, -10.415], [1.54, 2.674, -10.438], [3.102, 5.31, -10.383], [-1.473, 2.589, -10.374], [-1.544, 6.237, -9.915], [-3.066, 3.514, -9.833], [-0.002, 3.577, -9.762], [1.556, 6.232, -9.761], [3.076, 3.545, -9.724], [-6.171, 3.586, -9.699], [-1.551, 0.868, -9.662], [-1.545, 6.232, -7.936], [-3.073, 3.536, -7.905], [0.002, 3.564, -7.881], [1.543, 6.222, -7.875], [3.074, 3.548, -7.865], [-6.16, 3.564, -7.848], [-1.541, 0.884, -7.82], [-1.545, 4.454, -7.281], [-0.01, 7.1, -7.258], [4.62, 4.43, -7.236], [1.538, 4.446, -7.239], [-4.603, 4.432, -7.244], [-3.08, 1.78, -7.226], [-0.004, 1.792, -7.221], [-0.0, 1.784, -5.344], [1.537, 4.442, -5.354], [-4.608, 4.437, -5.355], [4.618, 4.434, -5.351], [-3.08, 1.78, -5.346], [-1.542, 4.447, -5.37], [-0.007, 7.099, -5.361], [-6.151, 3.55, -4.718], [3.075, 3.551, -4.716], [-3.072, 3.555, -4.714], [-1.538, 6.214, -4.714], [-1.539, 0.887, -4.714], [-0.004, 3.559, -4.716], [1.534, 6.218, -4.714], [-6.152, 3.552, -2.832], [3.076, 3.552, -2.832], [-3.076, 3.552, -2.832], [-1.538, 6.215, -2.832], [-1.538, 0.888, -2.832], [0.0, 3.552, -2.832], [1.538, 6.215, -2.832], [-4.614, 2.664, -2.209], [-3.076, 5.327, -2.209], [-1.538, 2.664, -2.209], [0.0, 5.327, -2.209], [0.0, 0.0, -2.209], [1.538, 2.664, -2.209], [3.076, 5.327, -2.209], [-4.614, 2.664, -0.315], [-3.076, 5.327, -0.315], [-1.538, 2.664, -0.315], [0.0, 5.327, -0.315], [0.0, 0.0, -0.315], [1.538, 2.664, -0.315], [3.076, 5.327, -0.315], [-6.152, 3.552, 0.315], [3.076, 3.552, 0.315], [-3.076, 3.552, 0.315], [-1.538, 6.215, 0.315], [-1.538, 0.888, 0.315], [0.0, 3.552, 0.315], [1.538, 6.215, 0.315], [-6.152, 3.552, 2.203], [3.076, 3.552, 2.203], [-3.076, 3.552, 2.203], [-1.538, 6.215, 2.203], [-1.538, 0.888, 2.203], [0.0, 3.552, 2.203], [1.538, 6.215, 2.203], [0.0, 1.776, 2.826], [1.538, 4.44, 2.826], [-4.614, 4.44, 2.826], [4.614, 4.44, 2.826], [-3.076, 1.776, 2.826], [-1.538, 4.44, 2.826], [0.0, 7.103, 2.826], [-0.0, 1.771, 4.716], [1.539, 4.436, 4.718], [-4.613, 4.438, 4.721], [4.613, 4.44, 4.716], [-3.072, 1.775, 4.717], [-1.539, 4.439, 4.718], [0.002, 7.102, 4.717], [-6.152, 3.547, 5.356], [3.077, 3.551, 5.356], [-3.074, 3.55, 5.357], [-1.539, 6.219, 5.35], [-1.537, 0.886, 5.359], [-0.003, 3.545, 5.35], [1.545, 6.212, 5.35], [-0.005, 3.538, 7.232], [-1.54, 6.225, 7.232], [1.554, 6.211, 7.233], [-6.153, 3.547, 7.242], [3.081, 3.552, 7.242], [-3.07, 3.546, 7.243], [-1.535, 0.886, 7.248], [0.002, 5.324, 7.82], [1.539, 2.661, 7.857], [-3.068, 5.326, 7.861], [-4.611, 2.657, 7.861], [3.09, 5.323, 7.888], [-1.541, 2.653, 7.893], [-0.002, 0.006, 7.891], [0.005, 5.321, 9.675], [1.548, 2.654, 9.742], [-3.073, 5.325, 9.749], [-4.609, 2.662, 9.748], [3.106, 5.314, 9.801], [-1.552, 2.645, 9.808], [-0.001, 0.021, 9.806], [1.536, 6.189, 10.34], [0.0, 3.561, 10.345], [-1.51, 6.214, 10.354], [3.076, 3.53, 10.389], [-3.083, 3.562, 10.394], [-6.131, 3.549, 10.397], [-1.534, 0.888, 10.519], [1.411, 5.946, 12.166], [-1.244, 6.235, 12.19], [-0.068, 3.757, 12.185], [-3.358, 3.769, 12.261], [3.02, 3.2, 12.262], [-5.838, 3.666, 12.273], [-1.526, 0.904, 12.506], [-1.704, 2.966, 13.656], [2.953, 5.049, 13.66], [-7.382, 2.675, 13.689], [-4.408, 2.218, 13.8], [-2.785, 5.707, 13.826], [1.13, 2.68, 13.889], [0.015, 5.293, 14.04], [-4.57, 4.387, 14.755], [-0.43, 3.746, 16.084], [1.563, 5.563, 16.155], [4.154, 4.661, 16.223], [0.052, 1.062, 16.262], [-1.016, 6.414, 16.293], [-2.974, 4.636, 16.416], [-5.06, 2.858, 16.421], [-2.462, 1.92, 16.279], [2.054, 3.011, 16.538], [1.06, 4.115, 18.507], [-3.547, 3.214, 18.613], [5.703, 4.985, 18.479], [-1.009, 2.31, 18.48], [0.527, 6.702, 18.569], [3.624, 3.183, 18.584], [3.14, 5.885, 18.447], [-1.443, 4.986, 18.55], [1.606, 1.461, 18.561], [0.066, 5.282, 20.832], [-4.551, 4.379, 20.799], [-1.487, 0.843, 20.759], [-2.001, 3.467, 20.782], [-6.606, 2.589, 20.764], [2.596, 4.402, 20.774], [-4.002, 1.73, 20.757], [-2.457, 6.186, 20.766], [0.594, 2.648, 20.748]]}}, {"contact_face": "(001)", "contact_strains_percent": [-2.1, -5.5], "area_angstrom2": 57.4, "formula": "C56Pt43Si63V18", "electron_barrier_eV": 0.88, "hole_barrier_eV": 2.26, "interface_energy_J_per_m2": 0.8, "rough_electron_barrier_at_the_opposite_face_eV": 1.94, "k_mesh": [6, 4, 1], "largest_force_eV_per_angstrom": 0.101, "relaxation_settled": true, "thickest_mixed_layer_angstrom": 0.0, "contact_atoms": 61, "contact_atoms_over_3.6_angstrom_from_the_semiconductors": 46, "structure_from_the_learned_potential": {"lattice_angstrom": [[4.614, 2.664, 0.0], [-7.689, 7.991, 0.0], [1.771, -4.041, 37.848]], "species": ["Pt", "Pt", "Pt", "Pt", "Pt", "Pt", "V", "V", "V", "V", "V", "V", "Pt", "Pt", "Pt", "Pt", "Pt", "Pt", "Si", "Si", "Si", "Si", "Si", "Si", "Si", "C", "C", "C", "C", "C", "C", "C", "Si", "Si", "Si", "Si", "Si", "Si", "Si", "C", "C", "C", "C", "C", "C", "C", "Si", "Si", "Si", "Si", "Si", "Si", "Si", "C", "C", "C", "C", "C", "C", "C", "Si", "Si", "Si", "Si", "Si", "Si", "Si", "C", "C", "C", "C", "C", "C", "C", "Si", "Si", "Si", "Si", "Si", "Si", "Si", "C", "C", "C", "C", "C", "C", "C", "Si", "Si", "Si", "Si", "Si", "Si", "Si", "C", "C", "C", "C", "C", "C", "C", "Si", "Si", "Si", "Si", "Si", "Si", "Si", "C", "C", "C", "C", "C", "C", "C", "Si", "Si", "Si", "Si", "Si", "Si", "Si", "C", "C", "C", "C", "C", "C", "C", "Si", "Si", "Si", "Si", "Si", "Si", "Si", "Pt", "Pt", "Pt", "Pt", "Pt", "Pt", "Pt", "Pt", "Pt", "Pt", "Pt", "Pt", "Pt", "V", "V", "V", "V", "V", "V", "Pt", "Pt", "Pt", "Pt", "Pt", "Pt", "Pt", "Pt", "Pt", "Pt", "Pt", "Pt", "V", "V", "V", "V", "V", "V", "Pt", "Pt", "Pt", "Pt", "Pt", "Pt"], "cartesian_positions_angstrom": [[-1.97, 3.55, -15.62], [-1.571, 8.189, -15.295], [0.339, 4.879, -15.626], [-3.891, 6.876, -15.271], [0.026, 0.095, -15.431], [2.338, 1.416, -15.418], [-3.989, 4.427, -14.28], [-1.725, 5.741, -14.273], [2.428, 3.897, -14.397], [-3.499, 8.852, -13.576], [0.138, 2.581, -14.396], [-5.789, 7.532, -13.565], [-1.332, 7.789, -12.625], [-1.836, 3.296, -12.814], [-0.254, 0.587, -12.668], [0.315, 4.897, -12.828], [-3.584, 6.36, -12.535], [1.981, 2.043, -12.672], [-4.588, 7.949, -10.444], [1.57, 2.632, -10.406], [0.016, 5.309, -10.482], [-3.103, 5.395, -10.393], [-1.548, 2.701, -10.486], [-1.512, 7.986, -10.339], [-7.694, 8.028, -10.4], [-3.083, 8.89, -9.791], [3.063, 3.588, -9.768], [0.014, 3.531, -9.811], [-4.624, 6.23, -9.671], [-1.519, 6.191, -9.758], [-3.091, 3.585, -9.819], [-6.127, 8.85, -9.754], [-3.081, 3.559, -7.907], [-1.529, 6.206, -7.871], [0.001, 3.547, -7.907], [-4.616, 6.225, -7.82], [-3.082, 8.885, -7.88], [3.071, 3.566, -7.883], [-6.143, 8.871, -7.868], [-3.066, 7.11, -7.243], [0.003, 7.1, -7.243], [-1.537, 4.428, -7.265], [1.529, 4.448, -7.271], [-4.614, 9.776, -7.255], [0.003, 1.777, -7.264], [-6.163, 7.105, -7.232], [0.001, 1.781, -5.364], [-6.158, 7.107, -5.344], [-4.612, 9.772, -5.356], [0.004, 7.099, -5.35], [-3.069, 7.109, -5.348], [1.536, 4.444, -5.366], [-1.537, 4.436, -5.364], [1.537, 0.893, -4.721], [-4.613, 6.216, -4.722], [-3.078, 8.882, -4.715], [-3.071, 3.552, -4.721], [-1.535, 6.211, -4.721], [3.076, 3.558, -4.727], [0.001, 3.554, -4.727], [1.538, 0.888, -2.832], [-4.614, 6.215, -2.832], [-3.076, 8.879, -2.832], [-3.076, 3.552, -2.832], [-1.538, 6.215, -2.832], [3.076, 3.552, -2.832], [0.0, 3.552, -2.832], [-4.614, 7.991, -2.209], [-3.076, 5.327, -2.209], [-1.538, 7.991, -2.209], [-1.538, 2.664, -2.209], [0.0, 5.327, -2.209], [0.0, 0.0, -2.209], [1.538, 2.664, -2.209], [-4.614, 7.991, -0.315], [-3.076, 5.327, -0.315], [-1.538, 7.991, -0.315], [-1.538, 2.664, -0.315], [0.0, 5.327, -0.315], [0.0, 0.0, -0.315], [1.538, 2.664, -0.315], [1.538, 0.888, 0.315], [-4.614, 6.215, 0.315], [-3.076, 8.879, 0.315], [-3.076, 3.552, 0.315], [-1.538, 6.215, 0.315], [3.076, 3.552, 0.315], [0.0, 3.552, 0.315], [1.538, 0.888, 2.203], [-4.614, 6.215, 2.203], [-3.076, 8.879, 2.203], [-3.076, 3.552, 2.203], [-1.538, 6.215, 2.203], [3.076, 3.552, 2.203], [0.0, 3.552, 2.203], [0.0, 1.776, 2.826], [-6.152, 7.103, 2.826], [-4.614, 9.767, 2.826], [0.0, 7.103, 2.826], [-3.076, 7.103, 2.826], [1.538, 4.44, 2.826], [-1.538, 4.44, 2.826], [-0.002, 1.778, 4.714], [-6.152, 7.099, 4.713], [-4.61, 9.772, 4.713], [0.005, 7.108, 4.714], [-3.078, 7.107, 4.714], [1.536, 4.438, 4.724], [-1.542, 4.438, 4.715], [1.543, 0.889, 5.323], [-4.614, 6.217, 5.364], [-3.078, 8.88, 5.364], [-3.076, 3.548, 5.374], [-1.533, 6.219, 5.327], [3.076, 3.557, 5.373], [-0.009, 3.551, 5.367], [-6.146, 8.874, 7.184], [-1.539, 6.221, 7.19], [-0.011, 3.542, 7.252], [-4.615, 6.215, 7.256], [-3.082, 3.553, 7.267], [3.077, 3.542, 7.265], [-3.074, 8.875, 7.255], [1.524, 2.649, 7.85], [-0.018, 5.318, 7.855], [-7.669, 7.996, 7.842], [-3.06, 5.337, 7.85], [-4.619, 7.99, 7.869], [-1.539, 7.984, 7.872], [-1.543, 2.657, 7.939], [-0.199, 5.407, 9.717], [1.492, 2.443, 9.711], [-2.797, 5.587, 9.705], [-7.322, 8.114, 9.694], [-4.916, 8.11, 9.734], [-1.585, 7.664, 9.739], [-1.624, 2.612, 9.821], [1.352, 4.328, 11.067], [3.306, 1.984, 10.999], [-4.318, 4.536, 11.028], [-3.414, 7.313, 11.354], [-6.14, 6.709, 11.333], [-1.544, 4.35, 11.354], [-0.091, 1.819, 11.372], [-1.245, 6.648, 13.276], [-5.616, 8.903, 13.226], [-1.936, 2.488, 13.547], [-3.317, 10.264, 13.366], [0.372, 3.814, 13.583], [-3.537, 5.308, 13.423], [-5.743, 6.446, 14.232], [-3.422, 7.776, 14.24], [0.164, 1.566, 14.942], [-1.658, 4.725, 15.027], [2.455, 2.869, 14.986], [0.613, 6.046, 15.046], [-1.569, 7.215, 16.074], [-3.025, 9.748, 15.975], [-1.886, 2.426, 16.319], [-3.876, 5.89, 16.094], [-5.337, 8.415, 15.942], [0.421, 3.754, 16.342], [-5.861, 6.662, 18.077], [0.276, 1.352, 17.821], [-1.751, 4.863, 17.701], [-3.557, 7.996, 18.077], [2.583, 2.685, 17.82], [0.556, 6.194, 17.705], [-5.557, 8.788, 19.578], [0.401, 3.795, 18.938], [-1.424, 6.959, 19.265], [-3.248, 10.12, 19.58], [-1.904, 2.463, 18.927], [-3.73, 5.627, 19.261], [-5.715, 6.405, 20.817], [-0.041, 1.901, 20.702], [-1.59, 4.584, 20.441], [-3.41, 7.736, 20.817], [2.268, 3.233, 20.7], [0.719, 5.916, 20.442]]}, "structure_relaxed_in_r2scan": {"lattice_angstrom": [[4.614, 2.664, 0.0], [-7.689, 7.991, 0.0], [1.797, -3.995, 37.791]], "species": ["Pt", "Pt", "Pt", "Pt", "Pt", "Pt", "V", "V", "V", "V", "V", "V", "Pt", "Pt", "Pt", "Pt", "Pt", "Pt", "Si", "Si", "Si", "Si", "Si", "Si", "Si", "C", "C", "C", "C", "C", "C", "C", "Si", "Si", "Si", "Si", "Si", "Si", "Si", "C", "C", "C", "C", "C", "C", "C", "Si", "Si", "Si", "Si", "Si", "Si", "Si", "C", "C", "C", "C", "C", "C", "C", "Si", "Si", "Si", "Si", "Si", "Si", "Si", "C", "C", "C", "C", "C", "C", "C", "Si", "Si", "Si", "Si", "Si", "Si", "Si", "C", "C", "C", "C", "C", "C", "C", "Si", "Si", "Si", "Si", "Si", "Si", "Si", "C", "C", "C", "C", "C", "C", "C", "Si", "Si", "Si", "Si", "Si", "Si", "Si", "C", "C", "C", "C", "C", "C", "C", "Si", "Si", "Si", "Si", "Si", "Si", "Si", "C", "C", "C", "C", "C", "C", "C", "Si", "Si", "Si", "Si", "Si", "Si", "Si", "Pt", "Pt", "Pt", "Pt", "Pt", "Pt", "Pt", "Pt", "Pt", "Pt", "Pt", "Pt", "Pt", "V", "V", "V", "V", "V", "V", "Pt", "Pt", "Pt", "Pt", "Pt", "Pt", "Pt", "Pt", "Pt", "Pt", "Pt", "Pt", "V", "V", "V", "V", "V", "V", "Pt", "Pt", "Pt", "Pt", "Pt", "Pt"], "cartesian_positions_angstrom": [[-1.964, 3.47, -15.62], [-1.562, 8.108, -15.318], [0.343, 4.8, -15.628], [-3.88, 6.794, -15.286], [0.02, 0.045, -15.395], [2.336, 1.361, -15.375], [-3.992, 4.358, -14.311], [-1.721, 5.682, -14.296], [2.424, 3.823, -14.357], [-3.486, 8.764, -13.551], [0.14, 2.52, -14.355], [-5.773, 7.45, -13.554], [-1.317, 7.725, -12.646], [-1.826, 3.231, -12.815], [-0.229, 0.501, -12.673], [0.294, 4.885, -12.825], [-3.544, 6.246, -12.58], [1.987, 1.982, -12.648], [-4.608, 7.983, -10.428], [1.564, 2.64, -10.402], [0.012, 5.321, -10.465], [-3.105, 5.402, -10.394], [-1.551, 2.709, -10.467], [-1.517, 7.986, -10.348], [-7.703, 8.037, -10.38], [-3.081, 8.897, -9.785], [3.056, 3.598, -9.76], [0.013, 3.543, -9.802], [-4.632, 6.244, -9.689], [-1.523, 6.201, -9.751], [-3.093, 3.596, -9.808], [-6.141, 8.867, -9.732], [-3.082, 3.572, -7.899], [-1.529, 6.213, -7.87], [0.004, 3.555, -7.899], [-4.619, 6.236, -7.832], [-3.08, 8.892, -7.877], [3.068, 3.579, -7.877], [-6.145, 8.88, -7.856], [-3.067, 7.116, -7.238], [0.002, 7.112, -7.238], [-1.535, 4.438, -7.254], [1.529, 4.46, -7.256], [-4.613, 9.786, -7.245], [0.002, 1.787, -7.248], [-6.161, 7.112, -7.221], [0.0, 1.783, -5.356], [-6.156, 7.108, -5.341], [-4.613, 9.776, -5.353], [0.002, 7.106, -5.35], [-3.071, 7.11, -5.349], [1.534, 4.449, -5.361], [-1.537, 4.44, -5.359], [1.538, 0.895, -4.716], [-4.612, 6.22, -4.715], [-3.079, 8.883, -4.711], [-3.074, 3.556, -4.717], [-1.537, 6.216, -4.717], [3.074, 3.56, -4.72], [0.001, 3.556, -4.718], [1.538, 0.888, -2.832], [-4.614, 6.215, -2.832], [-3.076, 8.879, -2.832], [-3.076, 3.552, -2.832], [-1.538, 6.215, -2.832], [3.076, 3.552, -2.832], [0.0, 3.552, -2.832], [-4.614, 7.991, -2.209], [-3.076, 5.327, -2.209], [-1.538, 7.991, -2.209], [-1.538, 2.664, -2.209], [0.0, 5.327, -2.209], [0.0, 0.0, -2.209], [1.538, 2.664, -2.209], [-4.614, 7.991, -0.315], [-3.076, 5.327, -0.315], [-1.538, 7.991, -0.315], [-1.538, 2.664, -0.315], [0.0, 5.327, -0.315], [0.0, 0.0, -0.315], [1.538, 2.664, -0.315], [1.538, 0.888, 0.315], [-4.614, 6.215, 0.315], [-3.076, 8.879, 0.315], [-3.076, 3.552, 0.315], [-1.538, 6.215, 0.315], [3.076, 3.552, 0.315], [0.0, 3.552, 0.315], [1.538, 0.888, 2.203], [-4.614, 6.215, 2.203], [-3.076, 8.879, 2.203], [-3.076, 3.552, 2.203], [-1.538, 6.215, 2.203], [3.076, 3.552, 2.203], [0.0, 3.552, 2.203], [0.0, 1.776, 2.826], [-6.152, 7.103, 2.826], [-4.614, 9.767, 2.826], [0.0, 7.103, 2.826], [-3.076, 7.103, 2.826], [1.538, 4.44, 2.826], [-1.538, 4.44, 2.826], [-0.005, 1.777, 4.716], [-6.152, 7.099, 4.715], [-4.61, 9.771, 4.716], [0.003, 7.106, 4.717], [-3.082, 7.107, 4.716], [1.533, 4.439, 4.727], [-1.542, 4.438, 4.717], [1.541, 0.889, 5.325], [-4.617, 6.215, 5.363], [-3.078, 8.88, 5.362], [-3.076, 3.55, 5.373], [-1.538, 6.22, 5.328], [3.073, 3.557, 5.37], [-0.011, 3.548, 5.363], [-6.15, 8.873, 7.188], [-1.546, 6.222, 7.192], [-0.012, 3.548, 7.251], [-4.62, 6.216, 7.257], [-3.087, 3.555, 7.269], [3.073, 3.545, 7.265], [-3.079, 8.878, 7.256], [1.521, 2.648, 7.845], [-0.027, 5.325, 7.851], [-7.672, 7.998, 7.842], [-3.066, 5.341, 7.848], [-4.622, 7.99, 7.873], [-1.546, 7.987, 7.875], [-1.546, 2.661, 7.936], [-0.208, 5.405, 9.712], [1.5, 2.463, 9.703], [-2.816, 5.565, 9.705], [-7.35, 8.109, 9.696], [-4.894, 8.097, 9.742], [-1.591, 7.695, 9.744], [-1.633, 2.609, 9.822], [1.324, 4.328, 11.07], [3.289, 1.961, 11.014], [-4.357, 4.539, 11.037], [-3.345, 7.304, 11.366], [-6.115, 6.773, 11.358], [-1.567, 4.342, 11.344], [-0.087, 1.814, 11.34], [-1.249, 6.644, 13.269], [-5.64, 8.931, 13.234], [-1.893, 2.472, 13.549], [-3.335, 10.286, 13.357], [0.41, 3.798, 13.594], [-3.541, 5.308, 13.393], [-5.755, 6.474, 14.185], [-3.423, 7.78, 14.19], [0.185, 1.555, 14.974], [-1.64, 4.72, 14.986], [2.48, 2.864, 15.045], [0.639, 6.045, 15.044], [-1.556, 7.196, 16.016], [-3.024, 9.747, 15.969], [-1.878, 2.436, 16.316], [-3.864, 5.872, 16.047], [-5.335, 8.416, 15.938], [0.43, 3.763, 16.347], [-5.826, 6.603, 18.034], [0.277, 1.377, 17.816], [-1.743, 4.865, 17.666], [-3.522, 7.938, 18.031], [2.583, 2.713, 17.824], [0.564, 6.197, 17.678], [-5.52, 8.743, 19.521], [0.397, 3.813, 18.943], [-1.407, 6.948, 19.229], [-3.209, 10.072, 19.525], [-1.904, 2.487, 18.913], [-3.714, 5.62, 19.211], [-5.69, 6.38, 20.78], [-0.003, 1.845, 20.633], [-1.6, 4.62, 20.413], [-3.385, 7.713, 20.78], [2.304, 3.178, 20.638], [0.711, 5.952, 20.419]]}}, {"contact_face": "(001)", "contact_strains_percent": [1.3, -2.1], "area_angstrom2": 41.0, "formula": "C45Pt29Si52V12", "electron_barrier_eV": 1.15, "hole_barrier_eV": 1.98, "interface_energy_J_per_m2": 1.13, "rough_electron_barrier_at_the_opposite_face_eV": 1.74, "k_mesh": [6, 4, 1], "largest_force_eV_per_angstrom": 0.1, "relaxation_settled": true, "thickest_mixed_layer_angstrom": 1.6, "contact_atoms": 41, "contact_atoms_over_3.6_angstrom_from_the_semiconductors": 23, "structure_from_the_learned_potential": {"lattice_angstrom": [[4.614, 2.664, 0.0], [-6.152, 5.327, 0.0], [-1.17, 1.096, 40.155]], "species": ["V", "V", "V", "V", "Pt", "Pt", "Pt", "Pt", "Si", "Pt", "Si", "Si", "Si", "Si", "Si", "C", "C", "C", "C", "C", "Si", "Si", "Si", "Si", "Si", "C", "C", "C", "C", "C", "Si", "Si", "Si", "Si", "Si", "C", "C", "C", "C", "C", "Si", "Si", "Si", "Si", "Si", "C", "C", "C", "C", "C", "Si", "Si", "Si", "Si", "Si", "C", "C", "C", "C", "C", "Si", "Si", "Si", "Si", "Si", "C", "C", "C", "C", "C", "Si", "Si", "Si", "Si", "Si", "C", "C", "C", "C", "C", "Si", "Si", "Si", "Si", "Si", "C", "C", "C", "C", "C", "Si", "Si", "Si", "Si", "Si", "C", "C", "C", "C", "C", "Si", "Si", "Si", "Si", "Si", "Pt", "Pt", "Pt", "Pt", "Si", "Pt", "Pt", "Pt", "Pt", "V", "V", "V", "V", "Pt", "Pt", "Pt", "Pt", "Pt", "Pt", "Pt", "Pt", "V", "V", "V", "V", "Pt", "Pt", "Pt", "Pt", "Pt", "Pt", "Pt", "Pt"], "cartesian_positions_angstrom": [[-1.544, 5.458, -14.626], [-3.892, 4.116, -14.614], [0.25, 2.304, -14.602], [2.542, 3.621, -14.589], [-1.866, 3.329, -13.006], [0.47, 4.607, -13.002], [-3.287, 5.811, -12.775], [-0.812, 6.867, -12.528], [1.645, 2.521, -12.508], [-0.549, 1.114, -12.461], [0.015, 5.33, -10.549], [-1.516, 2.668, -10.527], [-3.093, 5.351, -10.44], [-6.123, 5.342, -10.331], [1.538, 2.661, -10.24], [-3.076, 3.55, -9.86], [-1.533, 6.198, -9.788], [-0.025, 3.569, -9.79], [3.08, 3.576, -9.725], [-4.602, 6.207, -9.672], [-3.081, 3.547, -7.931], [-1.534, 6.208, -7.886], [-0.018, 3.563, -7.89], [3.085, 3.57, -7.844], [-4.604, 6.212, -7.82], [1.527, 4.448, -7.266], [-1.555, 4.436, -7.266], [-3.06, 7.111, -7.24], [-4.61, 4.424, -7.253], [0.004, 1.792, -7.235], [0.001, 1.785, -5.347], [-4.61, 4.432, -5.356], [-3.068, 7.108, -5.348], [1.533, 4.446, -5.362], [-1.544, 4.439, -5.363], [1.54, 0.887, -4.724], [-3.075, 3.552, -4.72], [-1.535, 6.213, -4.721], [3.073, 3.558, -4.722], [-0.002, 3.559, -4.722], [1.538, 0.888, -2.832], [-3.076, 3.552, -2.832], [-1.538, 6.215, -2.832], [3.076, 3.552, -2.832], [0.0, 3.552, -2.832], [-3.076, 5.327, -2.209], [-1.538, 2.664, -2.209], [0.0, 5.327, -2.209], [0.0, 0.0, -2.209], [1.538, 2.664, -2.209], [-3.076, 5.327, -0.315], [-1.538, 2.664, -0.315], [0.0, 5.327, -0.315], [0.0, 0.0, -0.315], [1.538, 2.664, -0.315], [1.538, 0.888, 0.315], [-3.076, 3.552, 0.315], [-1.538, 6.215, 0.315], [3.076, 3.552, 0.315], [0.0, 3.552, 0.315], [1.538, 0.888, 2.203], [-3.076, 3.552, 2.203], [-1.538, 6.215, 2.203], [3.076, 3.552, 2.203], [0.0, 3.552, 2.203], [0.0, 1.776, 2.826], [-4.614, 4.44, 2.826], [-3.076, 7.103, 2.826], [1.538, 4.44, 2.826], [-1.538, 4.44, 2.826], [-0.002, 1.775, 4.72], [-4.613, 4.441, 4.718], [-3.078, 7.103, 4.72], [1.539, 4.437, 4.719], [-1.535, 4.44, 4.718], [1.534, 0.888, 5.359], [-3.073, 3.55, 5.348], [-1.537, 6.218, 5.352], [3.075, 3.549, 5.36], [0.001, 3.549, 5.358], [-3.072, 3.545, 7.225], [-1.537, 6.218, 7.232], [1.533, 0.888, 7.242], [0.0, 3.548, 7.242], [3.076, 3.547, 7.244], [-3.075, 5.321, 7.844], [0.002, 5.33, 7.854], [-1.538, 2.654, 7.88], [1.54, 2.664, 7.887], [-0.005, -0.001, 7.894], [-3.065, 5.314, 9.714], [0.001, 5.335, 9.733], [-1.541, 2.657, 9.772], [1.538, 2.668, 9.78], [-1.544, 7.98, 9.794], [-0.004, 3.568, 10.372], [-1.545, 6.194, 10.374], [-3.079, 3.55, 10.38], [-4.591, 6.205, 10.372], [3.067, 3.544, 10.468], [-0.198, 3.785, 12.224], [-4.494, 6.157, 12.219], [-1.576, 5.88, 12.238], [-2.901, 3.758, 12.246], [3.051, 3.572, 12.369], [0.123, 1.933, 13.55], [-4.728, 4.365, 13.608], [1.464, 4.629, 13.738], [-2.982, 7.014, 13.779], [-1.289, 3.241, 15.093], [-3.187, 4.486, 15.86], [-0.68, 5.511, 15.848], [-1.041, 0.917, 15.926], [1.278, 2.28, 15.984], [1.452, 4.658, 17.258], [-2.786, 6.621, 17.299], [-5.153, 5.312, 17.363], [-0.821, 3.29, 17.496], [-0.672, 5.644, 18.592], [-1.064, 0.97, 18.655], [-2.981, 4.306, 18.602], [1.263, 2.302, 18.668], [-5.086, 5.293, 20.133], [-0.873, 3.319, 20.163], [-2.771, 6.614, 20.142], [1.432, 4.655, 20.132], [1.255, 2.306, 21.455], [-0.67, 5.638, 21.488], [-1.06, 0.968, 21.465], [-2.983, 4.303, 21.489], [-5.122, 5.356, 22.841], [-0.829, 3.25, 22.846], [-2.818, 6.682, 22.844], [1.472, 4.58, 22.838], [1.251, 2.309, 24.564], [-0.668, 5.632, 24.275], [-1.061, 0.983, 24.505], [-2.981, 4.302, 24.291]]}, "structure_relaxed_in_r2scan": {"lattice_angstrom": [[4.614, 2.664, 0.0], [-6.152, 5.327, 0.0], [-1.366, 1.319, 40.186]], "species": ["V", "V", "V", "V", "Pt", "Pt", "Pt", "Pt", "Si", "Pt", "Si", "Si", "Si", "Si", "Si", "C", "C", "C", "C", "C", "Si", "Si", "Si", "Si", "Si", "C", "C", "C", "C", "C", "Si", "Si", "Si", "Si", "Si", "C", "C", "C", "C", "C", "Si", "Si", "Si", "Si", "Si", "C", "C", "C", "C", "C", "Si", "Si", "Si", "Si", "Si", "C", "C", "C", "C", "C", "Si", "Si", "Si", "Si", "Si", "C", "C", "C", "C", "C", "Si", "Si", "Si", "Si", "Si", "C", "C", "C", "C", "C", "Si", "Si", "Si", "Si", "Si", "C", "C", "C", "C", "C", "Si", "Si", "Si", "Si", "Si", "C", "C", "C", "C", "C", "Si", "Si", "Si", "Si", "Si", "Pt", "Pt", "Pt", "Pt", "Si", "Pt", "Pt", "Pt", "Pt", "V", "V", "V", "V", "Pt", "Pt", "Pt", "Pt", "Pt", "Pt", "Pt", "Pt", "V", "V", "V", "V", "Pt", "Pt", "Pt", "Pt", "Pt", "Pt", "Pt", "Pt"], "cartesian_positions_angstrom": [[-1.385, 5.218, -14.641], [-3.721, 3.896, -14.624], [0.47, 2.059, -14.688], [2.691, 3.325, -14.654], [-1.688, 3.084, -12.944], [0.658, 4.367, -13.072], [-3.156, 5.624, -12.77], [-0.634, 6.598, -12.513], [1.767, 2.279, -12.529], [-0.361, 0.806, -12.64], [-0.008, 5.375, -10.486], [-1.58, 2.728, -10.51], [-3.122, 5.381, -10.408], [-6.166, 5.376, -10.344], [1.503, 2.695, -10.296], [-3.106, 3.595, -9.8], [-1.565, 6.241, -9.762], [-0.049, 3.603, -9.795], [3.044, 3.622, -9.763], [-4.641, 6.245, -9.682], [-3.099, 3.578, -7.899], [-1.552, 6.238, -7.867], [-0.037, 3.587, -7.891], [3.058, 3.596, -7.869], [-4.631, 6.238, -7.83], [1.509, 4.468, -7.257], [-1.566, 4.463, -7.248], [-3.086, 7.138, -7.242], [-4.629, 4.456, -7.234], [-0.021, 1.813, -7.237], [-0.012, 1.797, -5.35], [-4.622, 4.449, -5.348], [-3.082, 7.122, -5.35], [1.524, 4.456, -5.358], [-1.552, 4.452, -5.355], [1.53, 0.901, -4.72], [-3.084, 3.563, -4.716], [-1.548, 6.226, -4.716], [3.065, 3.568, -4.718], [-0.01, 3.568, -4.718], [1.538, 0.888, -2.832], [-3.076, 3.552, -2.832], [-1.538, 6.215, -2.832], [3.076, 3.552, -2.832], [0.0, 3.552, -2.832], [-3.076, 5.327, -2.209], [-1.538, 2.664, -2.209], [0.0, 5.327, -2.209], [0.0, 0.0, -2.209], [1.538, 2.664, -2.209], [-3.076, 5.327, -0.315], [-1.538, 2.664, -0.315], [0.0, 5.327, -0.315], [0.0, 0.0, -0.315], [1.538, 2.664, -0.315], [1.538, 0.888, 0.315], [-3.076, 3.552, 0.315], [-1.538, 6.215, 0.315], [3.076, 3.552, 0.315], [0.0, 3.552, 0.315], [1.538, 0.888, 2.203], [-3.076, 3.552, 2.203], [-1.538, 6.215, 2.203], [3.076, 3.552, 2.203], [0.0, 3.552, 2.203], [0.0, 1.776, 2.826], [-4.614, 4.44, 2.826], [-3.076, 7.103, 2.826], [1.538, 4.44, 2.826], [-1.538, 4.44, 2.826], [0.002, 1.776, 4.719], [-4.607, 4.443, 4.716], [-3.072, 7.107, 4.719], [1.544, 4.438, 4.719], [-1.531, 4.442, 4.718], [1.54, 0.892, 5.354], [-3.066, 3.55, 5.344], [-1.531, 6.222, 5.345], [3.081, 3.552, 5.361], [0.006, 3.55, 5.357], [-3.063, 3.552, 7.224], [-1.529, 6.226, 7.226], [1.542, 0.894, 7.242], [0.012, 3.552, 7.246], [3.086, 3.552, 7.252], [-3.065, 5.33, 7.826], [0.009, 5.337, 7.838], [-1.528, 2.664, 7.879], [1.552, 2.667, 7.889], [0.008, 0.004, 7.889], [-3.061, 5.331, 9.696], [0.006, 5.35, 9.717], [-1.529, 2.674, 9.779], [1.554, 2.669, 9.796], [-1.524, 7.982, 9.799], [0.018, 3.591, 10.365], [-1.54, 6.194, 10.371], [-3.082, 3.57, 10.356], [-4.576, 6.203, 10.383], [3.092, 3.559, 10.458], [-0.054, 3.873, 12.216], [-4.421, 6.066, 12.25], [-1.666, 5.831, 12.244], [-3.08, 3.874, 12.222], [3.155, 3.629, 12.349], [0.222, 2.033, 13.505], [-4.877, 4.299, 13.717], [1.613, 4.753, 13.673], [-3.025, 7.143, 13.776], [-1.158, 3.252, 15.075], [-3.145, 4.321, 15.885], [-0.699, 5.479, 15.913], [-1.126, 0.916, 15.95], [1.179, 2.315, 16.001], [1.391, 4.616, 17.348], [-2.822, 6.561, 17.274], [-5.186, 5.324, 17.338], [-0.883, 3.264, 17.527], [-0.737, 5.638, 18.626], [-1.102, 0.929, 18.68], [-3.039, 4.293, 18.623], [1.219, 2.262, 18.692], [-5.128, 5.262, 20.157], [-0.913, 3.303, 20.168], [-2.815, 6.583, 20.163], [1.391, 4.637, 20.134], [1.22, 2.287, 21.445], [-0.704, 5.618, 21.503], [-1.098, 0.952, 21.442], [-3.02, 4.278, 21.5], [-5.149, 5.338, 22.846], [-0.865, 3.229, 22.851], [-2.85, 6.665, 22.851], [1.44, 4.56, 22.838], [1.242, 2.263, 24.531], [-0.707, 5.641, 24.273], [-1.08, 0.951, 24.507], [-3.001, 4.276, 24.333]]}}], "notes_on_the_results": {"notes": ["in 2 of its 4 cells the two crystals have mixed, so the interface isn't abrupt: the barrier there is that of the mixed layer found, and not of the contact's own crystal and face, and the interface energy includes the heat of that reaction, as far as this thin cell and short search let it go", "the search could add or remove atoms at the chemical potentials given, as if from a reservoir, and the interface energy includes what that gained; had the two crystals been their only source, with pure elements left over, the same cells would give 1.85 J/m², or less if those elements reacted in turn"]}, "run_times": ["structure search with the learned potential PET-MAD, 6 runs (138 to 186 atoms): 793 to 1,113 s each on 16 vCPUs (AMD EPYC).", "r²SCAN relaxation in our DFT code, 4 runs (138 to 186 atoms): 129 to 800 s each on 16 vCPUs (AMD EPYC, Intel Xeon).", "r²SCAN single point in our DFT code (184 atoms): 870 s on 16 vCPUs (AMD EPYC).", "r²SCAN single point in our DFT code, 3 runs (138 to 186 atoms): 211 to 743 s each on 16 vCPUs (AMD EPYC, Intel Xeon)."]}